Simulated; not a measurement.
{"formula": "Fe5Nb(PO4)6", "space_group": "P1", "property": "magnetic ground state among collinear orders", "method": {"name": "r²SCAN+U (U = 2.5 eV on Fe)", "program": "dft", "known_error": "On oxides and halides with a U in our tests, it told rightly whether a magnet has a net moment or is an antiferromagnet in 158 of 184, missed measured ordered moments by 0.3 μB on average, and gave an order to 10 of 11 that really have none. Its competing phases and elements may have used any of our builds. Put on one zero, their energies agreed within 0.13 meV per atom in nine of ten, but about one magnetic run in fifty ended in another state."}, "notes": ["The moments are spins alone, and a site's is that within a sphere whose radius is about 0.4 of its atom's shortest bond.", "A label such as Fe1 counts that element's sites, in the structure's order.", "In our tests on oxides, the gap in r²SCAN with a U missed measured ones by 0.5 eV on average, and was about as often too wide as too narrow.", "With a U, an order of the d orbitals can distort a crystal far more than it really does."], "caution": "Some of these results are doubtful; see the notes after them.", "structure": {"cell": {"a": 8.463, "b": 8.536, "c": 8.539, "alpha": 60.67, "beta": 60.96, "gamma": 60.94}, "sites": [["Fe", "1a", 0, 0, 0], ["Fe", "1a", 0.1414, 0.1419, 0.1418], ["Fe", "1a", 0.3551, 0.3516, 0.3511], ["Fe", "1a", 0.4979, 0.4959, 0.4967], ["Fe", "1a", 0.6391, 0.6389, 0.6398], ["Nb", "1a", 0.8545, 0.8522, 0.8521], ["P", "1a", 0.0431, 0.4467, 0.7428], ["P", "1a", 0.2519, 0.9527, 0.5348], ["P", "1a", 0.4457, 0.7422, 0.0402], ["P", "1a", 0.5379, 0.249, 0.9537], ["P", "1a", 0.7439, 0.0409, 0.4454], ["P", "1a", 0.9533, 0.5343, 0.2507], ["O", "1a", 0.0561, 0.257, 0.9063], ["O", "1a", 0.0896, 0.9288, 0.7359], ["O", "1a", 0.1114, 0.5039, 0.3084], ["O", "1a", 0.1753, 0.9961, 0.3858], ["O", "1a", 0.2381, 0.4442, 0.5875], ["O", "1a", 0.2531, 0.9036, 0.0558], ["O", "1a", 0.3082, 0.1112, 0.5038], ["O", "1a", 0.3888, 0.1712, 0.9977], ["O", "1a", 0.4081, 0.7573, 0.552], ["O", "1a", 0.4454, 0.5849, 0.2326], ["O", "1a", 0.4911, 0.6783, 0.883], ["O", "1a", 0.5071, 0.3048, 0.1116], ["O", "1a", 0.5511, 0.4072, 0.7597], ["O", "1a", 0.5874, 0.234, 0.4423], ["O", "1a", 0.6104, 0.8151, 0.9859], ["O", "1a", 0.6799, 0.8828, 0.4907], ["O", "1a", 0.7409, 0.0875, 0.9304], ["O", "1a", 0.7567, 0.5489, 0.4069], ["O", "1a", 0.8148, 0.987, 0.6108], ["O", "1a", 0.8861, 0.4923, 0.6759], ["O", "1a", 0.9058, 0.0583, 0.2546], ["O", "1a", 0.9307, 0.7348, 0.0878], ["O", "1a", 0.9882, 0.6116, 0.8134], ["O", "1a", 0.998, 0.3855, 0.1747]], "relaxed_in": "r²SCAN+U (U = 2.5 eV on Fe)", "starting_structure": "a calculated one from the Materials Project"}, "values": {"magnetic_order": "ferrimagnetic", "kind_of_order_is_decided_in_this_method": false, "net_moment_μB_per_formula_unit": 5.0, "magnetisation_T": 0.13, "site_moments_μB": {"Fe1": -3.52, "Fe2": -4.0, "Fe3": 4.03, "Fe4": 3.56, "Fe5": 4.03, "O12": 0.08, "O3": 0.08, "O7": 0.08, "O5": 0.07, "O14": 0.07, "O10": 0.07, "O20": 0.07, "O16": 0.07, "O11": 0.07, "O4": -0.08, "O8": -0.08, "O24": -0.08, "O6": -0.06, "O1": -0.06, "O21": -0.06, "O13": 0.07, "O18": 0.07, "O9": 0.07}, "list_of_orders": [{"order": "the ground state's order (spins opposed in none of the Fe1–Fe2 pairs at 2.94 Å, none of the Fe4–Fe5 pairs at 2.95 Å, all of the Fe2–Fe3 pairs at 4.37 Å, all of the Fe1–Fe3 pairs at 4.98 Å and all of the Fe2–Fe4 pairs at 5.00 Å)", "energy_meV_per_magnetic_atom": -9.0}, {"order": "spins opposed in none of the Fe1–Fe2 pairs at 2.94 Å, none of the Fe4–Fe5 pairs at 2.95 Å, all of the Fe2–Fe3 pairs at 4.37 Å, none of the Fe1–Fe3 pairs at 4.98 Å and none of the Fe2–Fe4 pairs at 5.00 Å", "energy_meV_per_magnetic_atom": -9.0}, {"order": "spins opposed in none of the Fe1–Fe2 pairs at 2.94 Å, all of the Fe4–Fe5 pairs at 2.95 Å, all of the Fe2–Fe3 pairs at 4.37 Å, all of the Fe1–Fe3 pairs at 4.98 Å and none of the Fe2–Fe4 pairs at 5.00 Å", "energy_meV_per_magnetic_atom": -8.3}, {"order": "spins opposed in all of the Fe1–Fe2 pairs at 2.94 Å, none of the Fe4–Fe5 pairs at 2.95 Å, all of the Fe2–Fe3 pairs at 4.37 Å, none of the Fe1–Fe3 pairs at 4.98 Å and all of the Fe2–Fe4 pairs at 5.00 Å", "energy_meV_per_magnetic_atom": -8.2}, {"order": "parallel spins", "energy_meV_per_magnetic_atom": 0}]}, "ground_state": {"method": "r²SCAN+U", "program": "dft", "energy_above_hull_meV_per_atom": 26}, "notes_on_the_results": {"notes": ["By their coarse meshes of k-points, the list's energies can be several meV off.", "The crystal's structure is within 0.1 Å of space group R3.", "The crystal's relaxation began in space group R3 with 36 atoms in the primitive cell, and didn't keep that symmetry.", "The magnetic order is undecided, since the lowest states are too close to rank with confidence. One of them has opposed spins and no net moment, and the values are for another. Spins are parallel out to 2.99 Å, and opposed in all of the Fe2–Fe3 pairs at 4.37 Å and in all of the Fe1–Fe3 pairs at 4.98 Å.", "This is the lowest state found from 41 collinear starts. The list's distances and energies, per Fe, are from rougher runs with fewer k-points, on the structure relaxed from parallel spins. With the two compared states relaxed and with the full k-points, this state lies 9.1 meV per Fe below parallel spins. The gap depends on the order: in r²SCAN+U and on the same k-points, another state, with opposed spins and no net moment, has a gap that is 0.05 eV wider. The list leaves out further states, from −7.8 up.", "The electrons with a U may settle in several states, and this is the lowest that a search found in this cell. The orbitals with a U have less symmetry than the starting structure, and the atoms were free to follow."]}}